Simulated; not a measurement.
{"formula": "Cu2O", "space_group": "Pn-3m", "property": "point defect", "of": {"defect": "Pm on Cu's site"}, "method": {"name": "HSE06 supercell at one k-point, with the atoms relaxed from where r²SCAN left them after a search in PBEsol, and corrected for its size, with r²SCAN's changes of energy in a larger supercell of 120 atoms, with the 4f electrons of Pm held in the core, as many as Pm³⁺ has", "program": "VASP 6.6.1, with our DFT code for the band gap and the permittivities, and pydefect 0.10.1 for the correction", "known_error": "This sort of defect wasn't checked systematically, but donors' levels deeper than 0.1 eV were 0.3 eV from measured ones on average, and anion vacancies' 0.5 eV; any level at which the 4f shell of Pm gains or loses an electron is missing, and so is any charge that needs one; those tests had no larger supercell and no relaxation in the hybrid."}, "notes": ["Charges from +2 to 0 were calculated, in a supercell of 54 atoms whose images lie 9.5 Å apart. There, at one mean-value k-point, away from Γ, VASP relaxed seven defect structures with PBEsol, and then, with r²SCAN, the best at each charge that the defect held. A relaxation stops, often at its first step in the second functional, once it is predicted to gain under 4 meV more in the first or 8 meV in the second, and that gain is counted. One that runs out of steps may have up to 50 meV left. The size correction (after Kumagai and Oba) uses a static permittivity of 9.2.", "The 4f electrons of Pm are held in the core, so any band edge, level or trapping that they would bring is left out.", "The remaining notes are on the crystal's structure and ground state.", "r²SCAN binds monovalent Cu in oxides too weakly against divalent Cu and the metal, by about 0.1 eV for each Cu atom in our test against measurement. So it makes Cu₂O unstable against CuO and Cu, though the real one is stable.", "r²SCAN puts Cu's and Ag's filled d levels too high, so such a compound's gap is typically 0.8 to 1.5 eV too narrow, and can close."], "caution": "Some of these results are doubtful; see the notes after them.", "structure": {"origin_choice": 2, "cell": {"a": 4.246}, "sites": [["Cu", "4b", 0, 0, 0], ["O", "2a", 0.25, 0.25, 0.25]], "relaxed_in": "r²SCAN", "starting_structure": "a measured one from the Crystallography Open Database"}, "values": {"host_band_gap_eV": 2.03, "stable_charges": null, "transition_levels": [{"charges": "+2/+1", "above_valence_band_eV": null, "below_conduction_band_eV": null}, {"charges": "+1/0", "above_valence_band_eV": null, "below_conduction_band_eV": null}]}, "ground_state": {"method": "r²SCAN", "program": "our DFT code", "energy_above_hull_meV_per_atom": 27, "magnetic_order": "none"}, "notes_on_the_results": {"notes": ["VASP then relaxed the perfect cell and two of the defect's structures in HSE06, on the same lattice. The perfect cell's atoms moved by up to 0.01 Å, which gained 0.01 eV, and the defect's structures were given the same moves beforehand. The valence-band top is the perfect cell's highest level, moved by r²SCAN's step from its k-point to the true top, and the gap of 2.0 eV is HSE06's by our DFT code.", "At a charge of +2 the relaxation missed a lower structure, that of the next charge, so its levels aren't settled.", "A carrier that is widely spread in r²SCAN isn't shown to be localised in the hybrid. In so small a cell its exchange with itself and the size correction then make its level too deep, so that isn't settled.", "With r²SCAN, VASP also relaxed the states that are stable or nearly so in a larger supercell, of 120 atoms whose images lie 12.7 Å apart, and corrected them likewise. That changed their energies by −1.04 eV at +2. HSE06 wasn't run in that cell, and its energies at those charges are given the same changes.", "As the Fermi level rises through the gap, the defect's charge seems to go from +2 to +1, then 0. (+2/+1) isn't settled, and came out 1.34 eV above the valence-band top and 0.69 eV below the conduction-band bottom. (+1/0) isn't settled: at a charge of 0, a further electron may well be held like the one before it, but this method can't show by how much. It isn't known whether the defect can turn negative.", "Counting from the valence-band top, the study from r²SCAN's energies, in the same gap, has (+2/+1) not settled; (+1/0) not settled. Not all of that study's levels are settled.", "At a charge of +2, it has 2 O at 2.20 Å, where Cu had 2 O at 1.84 Å. At a charge of +1, with one unpaired electron and 35% of the atoms' spin on three Cu, it has 4 O at 2.21 to 2.32 Å, where Cu had 2 O at 1.84 Å, and lies 1.0 Å off the site, and one Cu atom has moved 0.9 Å away from the defect's site.", "The defect's own relaxation in HSE06 gained 0.07 eV at +2 and 0.09 eV at +1.", "The following capture's numbers are only for information, and aren't settled, since its level isn't. At a charge of +1 the defect can capture a hole from the valence-band top, which frees 1.34 eV. Its luminescence isn't settled, since with the atoms held the charge of +2 came out below its relaxed state, so these numbers are only for information. The relaxation is −0.62 eV within the cell, and −0.81 eV with the correction for its size, which would put the emission's peak at 2.15 eV.", "At a charge of +2 the larger supercell changed the energy by far more than is usual, so the two cells may have relaxed to different structures, and the energies and levels there are less sure. Only the nearest neighbours are listed, so longer bonds may be left out."]}, "run_times": {"this_property": ["Our DFT code, r²SCAN single point (6 atoms, 108 k-points): 4 s on 4 vCPUs (AMD EPYC).", "Our DFT code, HSE06 single point (6 atoms, 256 k-points): 11 s on 16 vCPUs (AMD EPYC).", "Our DFT code, r²SCAN single point with band energies (6 atoms, 256 k-points, bands at 4 k-points): 6 s on 4 vCPUs (AMD EPYC).", "Our DFT code, r²SCAN DFPT Γ-point phonons, permittivity and Born charges with their ground state (6 atoms, 500 k-points, 500-point k-mesh for the density and further k-points of its own for the field's response): 13 s on 16 vCPUs (AMD EPYC).", "pydefect, finite-size charge corrections, 9 runs: 2 to 3 s each on 4 vCPUs, summing to 19 s.", "Its runs, timed or not, include those on the perfect crystal, and the semilocal search for the defect's structures."]}}